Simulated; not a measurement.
{"formula": "SrMgF4", "space_group": "Cmc2_1", "property": "point defect", "of": {"defect": "La on Sr's site"}, "method": {"name": "HSE06 supercell at one k-point, with the atoms held where r²SCAN left them after a search in PBEsol, and corrected for its size", "program": "VASP 6.6.1, with our DFT code for the band gap and the permittivities, and pydefect 0.10.1 for the correction", "known_error": "Twenty donors' levels were 0.13 eV from measured ones on average, but the eight deeper than 0.1 eV were 0.3 off and the worst 1.2."}, "notes": ["Charges from +1 to −1 were calculated, in a supercell of 72 atoms whose images lie 10.9 Å apart. There, at one mean-value k-point, away from Γ, VASP relaxed twelve defect structures with PBEsol, and then, with r²SCAN, the best at each charge that the defect held. A relaxation stops, often at its first step in the second functional, once it is predicted to gain under 4 meV more in the first or 8 meV in the second, and that gain is counted. One that runs out of steps may have up to 50 meV left. The size correction (after Kumagai and Oba) uses a static permittivity of 6.8 to 16.4 by axis.", "Only the nearest neighbours are listed, so longer bonds may be left out.", "The remaining notes are on the crystal's structure and ground state.", "The gap of a halide in r²SCAN is typically 25 to 35% too narrow, by our tests."], "caution": "Some of these results are doubtful; see the notes after them.", "values": {"host_band_gap_eV": 9.12, "stable_charges": null, "transition_levels": [{"charges": "+1/0", "above_valence_band_eV": null, "below_conduction_band_eV": null}]}, "structure": {"cell": {"a": 3.942, "b": 14.403, "c": 5.61}, "sites": [["Sr", "4a", 0, 0.1578, 0], ["Mg", "4a", 0, 0.4156, 0.0532], ["F", "4a", 0, 0.0844, 0.5743], ["F", "4a", 0, 0.2984, 0.2457], ["F", "4a", 0, 0.3384, 0.7684], ["F", "4a", 0, 0.4659, 0.3888]], "relaxed_in": "r²SCAN", "starting_structure": "a measured one from the Crystallography Open Database"}, "ground_state": {"method": "r²SCAN", "program": "our DFT code", "energy_above_hull_meV_per_atom": 18, "magnetic_order": "none"}, "notes_on_the_results": {"notes": ["VASP then ran HSE06 on two of the defect's structures and on the perfect cell, with the atoms held. Those are the states that were stable in r²SCAN or might become so, with any other spin that lay lowest in PBEsol but that neither of the two could hold, and the hybrid hasn't tested any other charge. The valence-band top is the perfect cell's highest level, moved by r²SCAN's step from its k-point to the true top, and the gap of 9.1 eV is HSE06's by our DFT code.", "The study in r²SCAN has these doubts. At a charge of 0 the electron settles on La, whose empty 4f levels r²SCAN puts too low, so that charge's energy and levels aren't settled. The hybrid ran only on its structures, so a level beside a charge of 0 isn't settled here either.", "As the Fermi level rises through the gap, the defect's charge seems to go from +1 to 0. (+1/0) isn't settled: at a charge of 0, the study in r²SCAN, with self-interaction taken out, traps its electron, and the hybrid binds it less than that study does, and by under 0.6 eV if at all, on a structure from that study. It isn't known whether the defect can turn negative.", "Counting from the valence-band top, the study from r²SCAN's energies, in the same gap, has (+1/0) at 5.98 eV. That study's energy at a charge of 0 isn't plain r²SCAN's, whose self-interaction tends to spread a carrier. The trapped electron's energy is taken from its orbital, as calculated in the same structure without that carrier. Not all of that study's levels are settled.", "At a charge of +1, it has 9 F at 2.40 to 2.66 Å, where Sr had 9 F at 2.45 to 2.91 Å.", "With self-interaction taken out, the study in r²SCAN traps an electron 3.14 eV from the conduction-band bottom, at a charge of 0. Methods can differ by half an eV or more on such a carrier, even on one structure.", "Where La has a partly filled d or f shell, its levels are less sure, since its structures and spins come from semilocal functionals, and a hybrid too can misplace such a shell. At a charge of −1 the extra electrons spread widely from each of the search's usual starting structures that settled in PBEsol, whose conduction band lies too low. So four distorted starting structures were relaxed again at a k-point where that band lies 0.59 eV higher. The lowest structure that kept those electrons localised was relaxed in r²SCAN at the usual k-point, and kept them there too.", "These further numbers aren't settled. A state at a charge of 0 isn't counted, since a carrier is bound less than in r²SCAN with its self-interaction taken out. If it is counted, then by HSE06's own states, at +1 and 0, (+1/0) lies 0.03 eV below the conduction-band bottom.", "No starting structure put a second electron into the first one's distortion, so a state with two may lie lower than any here, which would deepen its level or add one.", "HSE06 often makes so wide a gap too narrow, by a few tenths of an eV or, in the widest, by over 2 eV, so levels may lie further from one edge or both than is given, and one just inside the true gap may be missed.", "Another form of this crystal is 2 meV per atom lower, so this one may be unstable to a distortion that this supercell can't hold."]}, "run_times": {"this_property": ["Our DFT code, r²SCAN single point (12 atoms, 60 k-points): 10 s on 4 vCPUs (AMD EPYC).", "Our DFT code, HSE06 single point with band energies (12 atoms, 36 k-points, bands at 3 k-points): 34 s on 16 vCPUs (AMD EPYC).", "Our DFT code, r²SCAN single point with band energies (12 atoms, 144 k-points, bands at 4 k-points): 12 s on 4 vCPUs (AMD EPYC).", "Our DFT code, r²SCAN DFPT Γ-point phonons, permittivity and Born charges with their ground state (12 atoms, 60 k-points, further k-points of its own for the field's response): 22 s on 16 vCPUs (AMD EPYC).", "pydefect, finite-size charge corrections, 19 runs: 2 to 3 s each on 4 vCPUs, summing to 46 s.", "Its runs, timed or not, include those on the perfect crystal, and the semilocal search for the defect's structures."]}}